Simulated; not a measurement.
{"formula": "Ba3Pd2Sb4", "space_group": "C2/m", "property": "optical response and colour of a metal", "method": {"name": "r²SCAN+rVV10", "program": "dft", "known_error": "In our tests on 21 metals, its reflectance near 633 nm missed the measured one by 4 percentage points in the median, but by 19 to 28 in copper, TiN and AuAl₂, and in an earlier test by 38 in VN."}, "notes": ["The spectrum is that of independent particles, without local fields or spin–orbit coupling. The free electrons' damping isn't calculated, but taken as 0.1 eV. The transitions between bands are smeared by 0.1 eV, and their lifetimes, which would smooth peaks and dips, are left out.", "A reflectance is a flat surface's at normal incidence, and the colour is that of its mirror reflection in daylight. They and ε are means over polarisations. The film is free-standing and has that mean ε, and the sunlight is AM1.5G. The sphere is far smaller than the wavelength, and a value for a range is a mean over photon energy.", "The lowest plasmon is taken as the first energy at which ε₁ rises through zero with an ε₂ under 2, or under 5 if that zero is sharp. The strongest peak of energy loss can lie far higher. Over 8 eV ε₁ often grazes zero, so the plasmon can be many eV wide, and another zero could have counted. Its energy hasn't been tested against measurement."], "values": {"unscreened_plasma_energy_of_free_electrons_eV": 1.92, "least_unscreened_plasma_energy_over_polarisations_eV": 1.28, "polarisation_of_plasmon_and_onset": "in the direction in which the crystal conducts best", "lowest_plasmon_eV": 11.11, "interband_onset_eV": null, "reflectance_percent": {"450 nm": 40, "550 nm": 41, "633 nm": 42, "650 nm": 42}, "permittivity_at_633_nm": {"ε1": 5.1, "ε2": 14}, "interband_ε2": {"0.5 eV": 8.2, "0.75 eV": 7.3, "1 eV": 9.5, "1.25 eV": 12, "1.5 eV": 17, "2 eV": 14, "3 eV": 10, "5 eV": 6.6}, "colour_CIELAB": {"L*": 70, "a*": 0, "b*": 0, "C*": 1}, "sunlight_absorbed_by_an_opaque_piece_percent": 59, "daylight_through_a_10_nm_film_percent": 34, "width_of_hyperbolic_range_eV": 0.0, "absorption_of_a_small_sphere_in_water_um2_per_um3": {"400 to 700 nm": 15, "700 to 1350 nm": 4.2}, "mean_interband_ε2_from_800_to_2500_nm": 11}, "structure": {"cell": {"a": 12.624, "b": 4.815, "c": 9.329, "beta": 97.74}, "sites": [["Ba", "2a", 0, 0, 0], ["Ba", "4i", 0.3413, 0, 0.3382], ["Pd", "4i", 0.3938, 0, 0.7126], ["Sb", "4i", 0.0645, 0, 0.3805], ["Sb", "4i", 0.2843, 0, 0.9288]], "relaxed_in": "r²SCAN+rVV10", "starting_structure": "a calculated one from the Alexandria database"}, "ground_state": {"method": "r²SCAN+rVV10", "program": "dft", "energy_above_hull_meV_per_atom": 14, "magnetic_order": "none"}, "notes_on_the_results": {"notes": ["The free electrons' plasma energy is 1.92 eV (2.4 along b, 2.0 at 38° from a and 1.3 at 46° from c). The plasmon is given for light polarised in the direction in which the crystal conducts best. That polarisation's ε₁ first rises through zero at 0.65 eV, but with an ε₂ of 10 that is too damped to count as a plasmon. The lowest zero that is sharp, or has little loss, is the plasmon at 11.11 eV.", "Up to 8 eV, the mean ε₂ of the transitions between bands has a local peak of 17 at 1.5 eV. For light polarised in the direction in which the crystal conducts best, the ε₂ of the transitions between bands is already over 1 at 0.3 eV, the lowest energy that is looked at, so no onset is given. A clear window, in which it stays under 1 just above the plasmon, is looked for only where the plasmon lies under 5 eV.", "At 633 nm, by axis, ε is 2.9 + 13i along b, 4.0 + 23i at 37° from c and 8.5 + 6.3i at 44° from a. Depending on the polarisation, the reflectance runs from 30 to 53%, a contrast of 23 points.", "The absorption of a small sphere of it in water has no strong, clear peak between 0.5 and 5 eV, but rises to 60 μm² per μm³ by 5 eV. The sphere's plasmon needs ε₁ near −3.5 and a small ε₂.", "From 2.26 eV to 4.44 eV, ε₁ is negative for one polarisation and positive for another, and that is the widest of several such stretches. But to count as hyperbolic it has to be larger in size than ε₂ in both, and no such range is 0.05 eV wide. Within that stretch it comes nearest at 2.64 eV, where ε is −3.0 + 13i at 28° from c and 7.6 + 5.3i at 35° from a."]}, "run_times": {"this_property": ["r²SCAN+rVV10 single point with independent-particle optics (9 atoms, 225 k-points, 165 bands, k·p interpolation between the k-points): 67 s on 16 vCPUs (AMD EPYC)."]}}